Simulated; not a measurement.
{"formula": "WCo2B4", "space_group": "Immm", "property": "optical response and colour of a metal", "method": {"name": "r²SCAN", "program": "dft", "known_error": "In our tests on 21 metals, its reflectance near 633 nm missed the measured one by 4 percentage points in the median, but by 19 to 28 in copper, TiN and AuAl₂, and in an earlier test by 38 in VN."}, "notes": ["The spectrum is that of independent particles, without local fields or spin–orbit coupling. The free electrons' damping isn't calculated, but taken as 0.1 eV. The transitions between bands are smeared by 0.1 eV, and their lifetimes, which would smooth peaks and dips, are left out.", "A reflectance is a flat surface's at normal incidence, and the colour is that of its mirror reflection in daylight. They and ε are means over polarisations. The film is free-standing and has that mean ε, and the sunlight is AM1.5G. The sphere is far smaller than the wavelength, and a value for a range is a mean over photon energy.", "The lowest plasmon is taken as the first energy at which ε₁ rises through zero with an ε₂ under 2, or under 5 if that zero is sharp.", "The remaining notes are on the crystal's structure and ground state.", "r²SCAN puts the magnetic metals Cr, Fe and Co too low in energy beside many of their compounds, so one that has been made can seem unstable, most of all where that element is among its competing phases."], "values": {"unscreened_plasma_energy_of_free_electrons_eV": 4.04, "least_unscreened_plasma_energy_over_polarisations_eV": 3.36, "polarisation_of_plasmon_and_onset": "along b", "lowest_plasmon_eV": null, "interband_onset_eV": null, "reflectance_percent": {"450 nm": 49, "550 nm": 56, "633 nm": 58, "650 nm": 59}, "permittivity_at_633_nm": {"ε1": 2.0, "ε2": 27}, "interband_ε2": {"0.5 eV": 29, "0.75 eV": 35, "1 eV": 35, "1.25 eV": 31, "1.5 eV": 32, "2 eV": 26, "3 eV": 14, "5 eV": 11}, "colour_CIELAB": {"L*": 80, "a*": -1, "b*": 6, "C*": 6}, "sunlight_absorbed_by_an_opaque_piece_percent": 43, "daylight_through_a_10_nm_film_percent": 19, "width_of_hyperbolic_range_eV": 0.0, "absorption_of_a_small_sphere_in_water_um2_per_um3": {"400 to 700 nm": 13, "700 to 1350 nm": 3.9}, "mean_interband_ε2_from_800_to_2500_nm": 33}, "structure": {"cell": {"a": 3.011, "b": 3.057, "c": 12.358}, "sites": [["W", "2a", 0, 0, 0], ["Co", "4j", 0.5, 0, 0.1854], ["B", "4i", 0, 0, 0.4251], ["B", "4j", 0.5, 0, 0.3478]], "relaxed_in": "r²SCAN", "starting_structure": "a calculated one, made by putting other elements into a structure from the Materials Project or the Crystallography Open Database and relaxing it with the learned potential PET-OMat"}, "ground_state": {"method": "r²SCAN", "program": "dft", "energy_above_hull_meV_per_atom": 36, "magnetic_order": "none"}, "notes_on_the_results": {"notes": ["The free electrons' plasma energy is 4.04 eV (3.9 along a, 4.7 along b and 3.4 along c). The plasmon is given for light polarised along b, where the crystal conducts best. That polarisation's ε₁ first rises through zero at 1.03 eV, but with an ε₂ of 30 that is too damped to count as a plasmon. That polarisation has no plasmon up to 24 eV.", "Up to 8 eV, the mean ε₂ of the transitions between bands has a local peak of 36 at 0.9 eV. For light polarised along b, the ε₂ of the transitions between bands is already over 1 at 0.3 eV, the lowest energy that is looked at, so no onset is given.", "At 633 nm, by axis, ε is 5.7 + 27i along a, 6.0 + 29i along b and −5.6 + 26i along c. Depending on the polarisation, it reflects 56% along a, 57% along b and 62% along c, a contrast of 6 points.", "The absorption of a small sphere of it in water has no strong, clear peak between 0.5 and 5 eV, but rises to 36 μm² per μm³ by 5 eV. The sphere's plasmon needs ε₁ near −3.5 and a small ε₂.", "From 6.97 eV to 8 eV, the highest that is looked at, ε₁ is negative for one polarisation and positive for another, and that is the widest of several such stretches. But to count as hyperbolic it has to be larger in size than ε₂ in both, and no such range is 0.05 eV wide. Within that stretch it comes nearest at 7.44 eV, where ε is 0.51 + 9.3i along a, −2.3 + 8.2i along b and 1.2 + 7.5i along c."]}, "run_times": {"this_property": ["r²SCAN single point with independent-particle optics (7 atoms, 1,125 k-points, 68 bands, k·p interpolation between the k-points): 47 s on 4 vCPUs (AMD EPYC)."]}}